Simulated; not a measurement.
{"formula": "TbCo9Si2", "space_group": "I4_1/amd", "property": "electric field gradients and quadrupole couplings", "method": {"name": "r²SCAN", "program": "our DFT code", "known_error": "In our tests on 74 crystals, none a known magnet or with a U, 83 quadrupole couplings lay typically 10% from the measured ones, but small ones can be far off, and in four salts with nearly degenerate d orbitals Fe's Mössbauer splittings were mostly 1.6 to 3 times too large."}, "notes": ["The gradients are for atoms at rest. Vzz is the tensor's principal value of largest size. A coupling is the size of eQVzz/h, for the isotope's tabulated quadrupole moment Q (Stone, IAEA, INDC(NDS)-0833, 2021). A site's number counts its element's sites in the structure's order.", "The gradients are those of the magnetic state, whose order, uneven filling of the orbitals or slight distortion can give a site a gradient or an asymmetry that the structure's symmetry forbids. Where it makes a site's atoms differ, the largest is given. An NQR line leaves out the hyperfine field of that order, which would split it.", "In our tests on five metals of lanthanides with 4f in the core, each relaxed in both codes, our DFT code's and VASP's gradients at atoms other than the lanthanide and Pt differed by up to a quarter, and small ones and their asymmetries by more.", "Any hyperfine field from the 4f moments of Tb is left out.", "The remaining notes are on the crystal's structure and ground state.", "Tb is calculated as trivalent, with its 4f electrons held in the core, so their moment and levels are left out. Its PAW file is pslibrary's, regenerated with an added f projector that was set by agreement with VASP.", "r²SCAN puts the magnetic metals Cr, Fe and Co too low in energy beside many of their compounds, so one that has been made can seem unstable, most of all where that element is among its competing phases.", "r²SCAN can give a metal moments that are too large, or that the real one lacks, and can choose the wrong order."], "caution": "Some of these results are doubtful; see the notes after them.", "structure": {"origin_choice": 2, "cell": {"a": 9.528, "c": 6.458}, "sites": [["Tb", "4a", 0, 0.75, 0.125], ["Co", "4b", 0, 0.25, 0.375], ["Co", "32i", 0.1217, 0.0418, 0.1904], ["Si", "8d", 0, 0, 0.5]], "relaxed_in": "r²SCAN", "starting_structure": "a calculated one from the Materials Project"}, "values": {"sites": {"Tb": {"Vzz_1e21_V_per_m2": null}, "Co1": {"Vzz_1e21_V_per_m2": 7.35, "asymmetry": 0.0, "Vzz_axis": "along c", "isotope": "59Co", "quadrupole_coupling_size_MHz": 74.7, "highest_NQR_line_MHz": 16.0}, "Co2": {"Vzz_1e21_V_per_m2": 3.16, "asymmetry": 0.77, "Vzz_axis": "at 47° to its shortest bond (to Co)", "isotope": "59Co", "quadrupole_coupling_size_MHz": 32.1, "highest_NQR_line_MHz": 6.46}, "Si": {"Vzz_1e21_V_per_m2": 2.24, "asymmetry": 0.45}}}, "ground_state": {"method": "r²SCAN", "program": "our DFT code", "energy_above_hull_meV_per_atom": 94, "magnetic_order_without_4f_moments": "ferromagnetic"}, "notes_on_the_results": {"notes": ["In 10²¹ V/m², Vzz comes out as +4.17 (asymmetry 0.00) at Tb. That isn't given as a value, since the 4f electrons are frozen as a round shell, which leaves out their own gradient.", "By Löwdin's projections, Co1's d orbitals hold 7.79 electrons, and dxy + dx²−y² − (dxz + dyz)/2 − dz² is +0.17, with z along the axis of Vzz; Co2's d orbitals hold 7.83 electrons, and dxy + dx²−y² − (dxz + dyz)/2 − dz² is +0.08, with z along the axis of Vzz. These counts move charge from anions to cations, so they compare only between sites with like neighbours, and to about 0.03 electron. A positive imbalance makes Vzz more positive, but uneven p orbitals, which aren't counted, often outweigh it.", "At Si, a coarser mesh of k-points may change the gradient by up to a quarter, or by 0.04 × 10²¹ V/m² where it is small."]}, "run_times": {"this_property": ["Our DFT code, r²SCAN single point with electric field gradients, 2 runs (24 atoms, spin-polarised): 73 s (320 k-points) and 2.1 min (640 k-points) on 16 vCPUs (AMD EPYC).", "Our DFT code, r²SCAN single point (24 atoms, 320 k-points, spin-polarised): 96 s on 16 vCPUs (AMD EPYC).", "Together these used 78 vCPU-minutes."]}}